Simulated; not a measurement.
{"formula": "C22H12N2", "space_group": "P2_1/c", "property": "spin–orbit splittings at the band edges", "method": {"name": "r²SCAN with spin–orbit coupling", "program": "dft", "known_error": "In our tests on 11 semiconductors with no atom heavier than tellurium, r²SCAN's split-off energies were typically 5% under the measured ones (in Carrier and Wei, arXiv:cond-mat/0403409), while its gaps are usually too narrow, and its spin splittings have had only one test against measurement (Sakano et al., arXiv:1205.3005)."}, "notes": ["The bands, and so the gap, were made self-consistent with spin–orbit coupling, with no atom moved.", "The crystal has an inversion, which with time reversal keeps every level twofold, so no band's spins are split.", "Coordinates of k are in the reciprocal axes of the conventional cell."], "caution": "The crystal's structure or ground state is in some doubt; see the notes after the results.", "structure": {"cell": {"a": 3.684, "b": 25.233, "c": 8.166, "beta": 112.29}, "sites": [["C", "4e", 0.0782, 0.0674, 0.1505], ["C", "4e", 0.1146, 0.1625, 0.1311], ["C", "4e", 0.0709, 0.0227, 0.5433], ["C", "4e", 0.2002, 0.0642, 0.6208], ["C", "4e", 0.2425, 0.1164, 0.2243], ["C", "4e", 0.1818, 0.6606, 0.5405], ["C", "4e", 0.248, 0.1604, 0.6258], ["C", "4e", 0.209, 0.5646, 0.5163], ["C", "4e", 0.3626, 0.1116, 0.7087], ["C", "4e", 0.3244, 0.707, 0.641], ["C", "4e", 0.3434, 0.6111, 0.6158], ["H", "4e", 0.0247, 0.1619, 0.4929], ["H", "4e", 0.1801, 0.0317, 0.2279], ["H", "4e", 0.2351, 0.201, 0.1837], ["H", "4e", 0.2012, 0.745, 0.5835], ["H", "4e", 0.3376, 0.5269, 0.5722], ["H", "4e", 0.4708, 0.1169, 0.3556], ["N", "4e", 0.3996, 0.2072, 0.6986]], "relaxed_in": "r²SCAN+rVV10", "starting_structure": "a measured one from the Crystallography Open Database"}, "values": {"r²SCAN_gap_without_the_coupling_eV": 1.83, "r²SCAN_gap_with_the_coupling_eV": 1.83, "valence_top_at": "Γ", "conduction_bottom_at": "near k = (0.5, 0, −0.21)", "valence_spin_splitting_meV": 0, "valence_spin_splitting_coefficient_α_eV_Å": 0, "conduction_spin_splitting_meV": 0, "conduction_spin_splitting_coefficient_α_eV_Å": 0}, "ground_state": {"method": "r²SCAN+rVV10", "program": "dft", "energy_above_hull_meV_per_atom": 292, "magnetic_order": "none"}, "notes_on_the_results": {"notes": ["Without the coupling, neither edge is a threefold level that lies clear of the other bands, so no split-off energy is given.", "The remaining notes are on the crystal's structure and ground state.", "Its volume ends 7% smaller than in the measured structure from which it began. The calculation leaves out thermal and zero-point expansion.", "In our tests on crystals of molecules, so narrow a gap in r²SCAN+rVV10 was typically 25 to 40% narrower than HSE06's, which may itself be too narrow."]}, "run_times": {"this_property": ["r²SCAN single point, 2 runs (72 atoms): 13 s (18 k-points) and 29 s (56 k-points) on 16 vCPUs (Intel Xeon).", "r²SCAN single point with band energies, 3 runs (72 atoms, 18 k-points): from 14 s (bands at 28 k-points) to 25 s (bands at 69 k-points) on 16 vCPUs (Intel Xeon), summing to 53 s.", "r²SCAN+SOC single point with band energies (72 atoms, 18 k-points, with a search for the band edges over many further k-points): 44 s on 16 vCPUs (Intel Xeon).", "Together these used 37 vCPU-minutes."]}}